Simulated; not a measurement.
{"formula": "AgIn4AlSe8", "space_group": "P-42m", "property": "second-order optical susceptibility", "method": {"name": "r²SCAN perturbation theory to third order, for the electrons at low frequency with the ions held, on the structure from r²SCAN+rVV10", "program": "The DFT code, with our own scripts for the figures over directions", "known_error": "In our tests on CdTe, ZnGeP₂, GaAs and ZnO, whose gaps in r²SCAN are under 1.5 eV, the largest entries were 1.2, 1.2, 1.35 and 3.2 times those measured with infrared light (ZnO's by Zu et al., arXiv:2304.14532), and a smaller entry was far rougher."}, "notes": ["The response has local fields but no excitons, and keeps r²SCAN's own gap, which is about 0.8 eV on its k-mesh, though a mesh can miss the band edges.", "d is half of χ⁽²⁾, in Voigt's notation with x, y and z along a, b and c. Symmetry, and Kleinman's at low frequency, gives the entries that aren't listed, and all change sign in the inverted crystal.", "A powder's d is Kurtz and Perry's root mean square over orientations, which ignores phase matching. The largest d is a size, without its sign.", "A direction in square brackets is a lattice vector's.", "The remaining notes are on the crystal's structure and ground state.", "r²SCAN+rVV10 puts Cu's and Ag's filled d levels too high, so such a compound's gap is typically 0.6 to 1.1 eV too narrow, and can close."], "values": {"powder_d_pm_per_V": 33.0, "largest_d_with_pump_and_harmonic_polarised_alike_pm_per_V": 45.1, "light_polarised_for_that_d": "along [221]", "d_pm_per_V": {"d14": -39.1}, "refractive_indices_for_light_polarised": {"across c": 2.632, "along c": 2.62}, "miller_ratio_pm_per_V": 0.16}, "structure": {"cell": {"a": 5.8, "c": 11.512}, "sites": [["Ag", "1a", 0, 0, 0], ["In", "4m", 0, 0.5, 0.2527], ["Al", "1b", 0.5, 0.5, 0.5], ["Se", "4n", 0.2423, 0.2423, 0.3992], ["Se", "4n", 0.2727, 0.2727, 0.8792]], "relaxed_in": "r²SCAN+rVV10", "starting_structure": "a calculated one, made by putting other elements into a structure from the Materials Project or the Crystallography Open Database and relaxing it with the learned potential PET-OMat"}, "ground_state": {"method": "r²SCAN+rVV10", "program": "dft", "energy_above_hull_meV_per_atom": 12, "magnetic_order": "none"}, "notes_on_the_results": {"notes": ["Miller's ratio is the powder's d over the cube of the mean linear susceptibility. The run bounds its own numerical error at 0.03 pm/V in an entry of d."]}, "run_times": {"this_property": ["r²SCAN DFPT Raman tensors and χ⁽²⁾ with their ground state (14 atoms, 32 k-points, 600-point k-mesh for the density and further k-points of its own for the field's response): 8.2 min on 16 vCPUs (AMD EPYC)."]}}